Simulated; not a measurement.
{"formula": "LiBa2GaS4", "space_group": "P2_1/m", "property": "surface energy and band edges", "of": {"face": "(0 0 1)", "termination": "Ba, with S at 0.39 Å beneath it as cut"}, "method": {"name": "r²SCAN+rVV10 on a slab, with HSE06 for the band edges that are marked so", "program": "dft", "known_error": "In our tests on ten faces, ionisation energies were on average 0.4 eV off in HSE06 and 0.8 in r²SCAN, and up to 1.1 and 1.7 too low (MgO), and seven faces' affinities 0.3 and 0.4 eV off on average, and up to 0.9 and 1.2; the surface energy is untested."}, "notes": ["The band edges are the crystal's own, and leave out the face's states in the gap.", "The cut breaks 12.0 Ba–S (3.21 to 3.23 Å) and 4.0 Li–S (2.49 Å) bonds per nm², for the two new faces together.", "The slab is bare and stoichiometric. A learned potential (PET-OMat) chose its cut and starting positions, from which r²SCAN+rVV10 relaxed it, with its middle held. A reconstruction may have been missed.", "The remaining notes are on the crystal's structure and ground state.", "The gap in r²SCAN+rVV10 is typically 20 to 30% too narrow, by our tests."], "structure": {"cell": {"a": 7.211, "b": 6.952, "c": 8.226, "beta": 106.59}, "sites": [["Li", "2e", 0.2213, 0.25, 0.3055], ["Ba", "2e", 0.745, 0.25, 0.4367], ["Ba", "2e", 0.7599, 0.25, 0.9398], ["Ga", "2e", 0.2234, 0.25, 0.8042], ["S", "2e", 0.3957, 0.25, 0.0847], ["S", "2e", 0.4018, 0.25, 0.6132], ["S", "4f", 0.0116, 0.0011, 0.7471]], "relaxed_in": "r²SCAN+rVV10", "starting_structure": "a calculated one from the Open Quantum Materials Database", "slab": {"atoms": 48, "thickness_A": 23.7, "surface_cell": {"a": 6.95, "b": 7.21, "gamma": 90.0}}}, "values": {"surface_energy_J_per_m2": 0.68, "ionisation_energy_eV": 4.25, "electron_affinity_eV": 1.78, "ionisation_energy_hse06_eV": 4.59, "electron_affinity_hse06_eV": 1.53, "gap_at_face_eV": 2.35, "filled_surface_states_above_valence_top_eV": 0.12, "tensile_surface_stress_averaged_over_directions_N_per_m": -0.1, "outer_atoms_move_out_from_slab_middle_A": {"Ba": -0.23}}, "ground_state": {"method": "r²SCAN+rVV10", "program": "dft", "energy_above_hull_meV_per_atom": 0, "magnetic_order": "none"}, "run_times": {"this_property": ["The learned potential PET-OMat, first guess at the structure, which DFT may not use (16 atoms): 7 s on 4 vCPUs (AMD EPYC).", "The learned potential PET-OMat, screening and relaxations of candidate slabs, 3 runs (at most 128 atoms): from 83 s (1 face) to 8.1 min (16 faces) on 16 vCPUs, summing to 11 min.", "r²SCAN+rVV10 relaxation in a fixed cell, 8 runs (cell with vacuum): from 20 s (32 atoms, 9 k-points, 5 steps) to 1.9 min (128 atoms, 3 k-points, 7 steps) on 16 vCPUs (AMD EPYC), summing to 7.5 min.", "r²SCAN+rVV10 single point, 9 runs (cell with vacuum): from 12 s (32 atoms, 9 k-points) to 57 s (128 atoms, 3 k-points) on 16 vCPUs (AMD EPYC), summing to 4.4 min.", "r²SCAN+rVV10 single point, 5 runs: from 14 s (16 atoms, 36 k-points) to 38 s (32 atoms, 4 k-points, cell with vacuum) on 4 vCPUs (AMD EPYC), summing to 1.9 min.", "r²SCAN+rVV10 single point with band energies, 4 runs (cell with vacuum): from 39 s (48 atoms, 9 k-points, bands at 14 k-points) to 3.6 min (128 atoms, 3 k-points, bands at 10 k-points) on 16 vCPUs (AMD EPYC), summing to 7.9 min.", "r²SCAN+rVV10 single point with band energies, 2 runs (16 atoms, bands at 1 k-point): 12 s (3×3×3 k-mesh) and 14 s (24 k-points) on 4 vCPUs (AMD EPYC).", "HSE06 single point with band energies (16 atoms, 24 k-points, bands at 1 k-point): 17 s on 16 vCPUs (AMD EPYC).", "HSE06 single point, 3 runs (cell with vacuum): from 33 s (32 atoms, 4 k-points) to 2.4 min (80 atoms, 2 k-points) on 16 vCPUs (AMD EPYC), summing to 3.6 min.", "Together these used 9.4 vCPU-hours.", "These runs were for 4 cuts of its faces together."]}}